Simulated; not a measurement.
{"formula": "Ca3BiP", "space_group": "P2/m", "property": "plasma frequency and Fermi velocity", "method": {"name": "r²SCAN+rVV10", "program": "The DFT code and BoltzTraP2 26.3.1", "known_error": "In our tests on 28 metals, its plasma frequencies missed the measured ones by 13% in the median and were mostly too high, most of all in the magnets Fe and FeSn, at 1.7 and 2.6 times the measured."}, "caution": "Some of these results are doubtful; see the notes after them.", "structure": {"cell": {"a": 6.742, "b": 5.383, "c": 8.355, "beta": 92.76}, "sites": [["Ca", "1a", 0, 0, 0], ["Ca", "1d", 0.5, 0, 0], ["Ca", "2m", 0.2278, 0, 0.3823], ["Ca", "2n", 0.2407, 0.5, 0.7622], ["Bi", "2n", 0.261, 0.5, 0.1693], ["P", "2m", 0.2208, 0, 0.7117]], "relaxed_in": "r²SCAN+rVV10", "starting_structure": "a calculated one from the Alexandria database"}, "values": {"plasma_frequency_eV": null, "rms_fermi_velocity_1e5_m_per_s": null, "resistivity_times_mean_free_path_1e-16_ohm_m2": null}, "ground_state": {"method": "r²SCAN+rVV10", "program": "dft", "energy_above_hull_meV_per_atom": 64, "magnetic_order": "none"}, "notes_on_the_results": {"notes": ["BoltzTraP2 interpolated the bands from 3864 irreducible k-points. The sums over the Fermi surface are at 300 K, without spin–orbit coupling. The plasma frequency is Drude's, unscreened. All electrons are taken to have one mean free path λ, which isn't calculated. Correlations that make electrons heavier are left out. The figures below failed a check, so they are only a guide, and aren't given as values.", "The plasma frequency is 0.34 eV at 2° from a, 0.29 along b and 0.13 at 2° from the normal to the ab plane, with a root mean square of 0.27. The root-mean-square velocity is 2.49 × 10⁵ m/s. On their own k-mesh, these sums have 0.013 states per eV and atom at the Fermi level.", "The resistivity times λ is 1400 × 10⁻¹⁶ Ω m² at 2° from a, 1600 along b and 5600 at 2° from the normal to the ab plane, with a harmonic mean of 1900. A product of over 999 isn't given as a value, since it is only rough, and the k-mesh's noise can make it far too low.", "With under 0.02 states per eV and atom at the Fermi level the sums are unsure, since the k-meshes may miss or misjudge such small pockets of carriers. The valence and conduction bands overlap by next to nothing, if at all, so the number of carriers depends strongly on the temperature.", "A plasma frequency under 0.2 eV may be mostly the k-mesh's noise.", "The remaining notes are on the crystal's structure and ground state.", "The crystal lies 64 meV per atom above another structure of this formula, one from OQMD in space group Pnma.", "The ground state's bands, in r²SCAN+rVV10, touch or overlap only slightly, and that functional can close a real gap."]}, "run_times": {"this_property": ["r²SCAN+rVV10 single point with band energies, 10 runs (10 atoms, 144 k-points): from 10 s (bands at 194 k-points) to 71 s (bands at 1,932 k-points) on 16 vCPUs, summing to 5.1 min.", "BoltzTraP2, band interpolation and Boltzmann transport, 4 runs (10 atoms, 2 bands): from 2 s (74 irreducible k-points) to 9 s (1,395 irreducible k-points) on 4 vCPUs (AMD EPYC), summing to 16 s.", "BoltzTraP2, band interpolation and Boltzmann transport (10 atoms, 2 bands, 3,864 irreducible k-points): 33 s on 32 vCPUs (Intel Xeon).", "Together these used 1.7 vCPU-hours."]}}